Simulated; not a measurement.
{"formula": "HfTiZn2", "space_group": "Fm-3m", "property": "magnetic ground state among collinear orders", "method": {"name": "r²SCAN", "program": "dft", "known_error": "On metals with no moment on V to Ni or in an f shell in our tests, it told rightly whether a magnet has a net moment or is an antiferromagnet in 4 of 7, gave moments to 7 of 18 that have no magnetic order, and made weak magnets' moments several times too large. Its competing phases and elements may have used any of our builds. Put on one zero, their energies agreed within 0.13 meV per atom in nine of ten, but about one magnetic run in fifty ended in another state."}, "notes": ["The moments are spins alone, and a site's is that within a sphere whose radius is about 0.4 of its atom's shortest bond.", "The values with spin–orbit coupling rest on a further run, with no atom moved and the spins started along c. All the others leave it out."], "caution": "Some of these results are doubtful; see the notes after them.", "values": {"magnetic_order": "antiferromagnetic", "kind_of_order_is_decided_in_this_method": false, "net_moment_μB_per_formula_unit": 0.0, "site_moments_μB": {"Ti": [0.41, -0.41]}, "with_spin_orbit": {"sizes_of_spin_moments_μB": {"Ti": 0.38}}, "without_it_on_the_same_k_points": {"sizes_of_spin_moments_μB": {"Ti": 0.4}}, "list_of_orders": [{"order": "the ground state's order (spins opposed in 2/3 of the Ti–Ti pairs at 4.53 Å)", "energy_meV_per_magnetic_atom": -2.1}, {"order": "no moments", "energy_meV_per_magnetic_atom": 0}]}, "structure": {"cell": {"a": 6.409}, "sites": [["Hf", "4a", 0, 0, 0], ["Ti", "4b", 0.5, 0.5, 0.5], ["Zn", "8c", 0.25, 0.25, 0.25]], "relaxed_in": "r²SCAN", "starting_structure": "a calculated one from the Materials Project"}, "ground_state": {"method": "r²SCAN", "program": "dft", "energy_above_hull_meV_per_atom": 31}, "notes_on_the_results": {"notes": ["By their coarse meshes of k-points, the list's energies can be several meV off.", "The magnetic order is undecided, since the lowest states are too close to rank with confidence. The values are for one of them. Spins are opposed in 2/3 of the Ti–Ti pairs at 4.53 Å and in none at 6.41 Å. The spins form alternating (100) layers, 3.2 Å apart. Only some starts reach its moments, and DFT often gives such a metal moments that the real one lacks, so this one's may not be real.", "This is the lowest state found from six collinear starts. The list's distances and energies, per Ti, are from rougher runs with fewer k-points, on the structure relaxed from parallel spins. With the full k-points, and relaxed only where that promised a gain, this state lies 2.6 meV per Ti below the state without moments. Relaxing this order promised next to no gain, so its structure is the one to which the parallel start relaxed."]}}